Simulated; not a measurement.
{"formula": "La2Pd2O5", "space_group": "P4_2/m", "property": "point defect", "of": {"defect": "interstitial O"}, "method": {"name": "HSE06 supercell at one k-point, with the atoms held where r²SCAN left them after a search in PBEsol, and corrected for its size", "program": "VASP 6.6.1, with our DFT code for the band gap and the permittivities, and pydefect 0.10.1 for the correction", "known_error": "This sort of defect wasn't checked systematically, but donors' levels deeper than 0.1 eV were 0.3 eV from measured ones on average, and anion vacancies' 0.5 eV."}, "notes": ["Charges from 0 to −2 were calculated, in a supercell of 72 atoms whose images lie 11.0 Å apart. There, at one mean-value k-point, away from Γ, VASP relaxed ten defect structures with PBEsol, and then, with r²SCAN, the best at each charge that the defect held. A relaxation stops, often at its first step in the second functional, once it is predicted to gain under 4 meV more in the first or 8 meV in the second, and that gain is counted. One that runs out of steps may have up to 50 meV left. The size correction (after Kumagai and Oba) uses a static permittivity of 17.4 to 18.0 by axis.", "Each charge's spin was chosen at a k-point that splits degenerate levels, and in PBEsol unless another came close there, so a higher one may be the true one. Only its likeliest places were calculated, so a lower one may have been missed. Only the nearest neighbours are listed, so longer bonds may be left out.", "In such a compound of Pd, HSE06's gap may be too wide as well as too narrow, and the levels' depths err with it.", "The remaining notes are on the crystal's structure and ground state.", "In our tests on compounds of Rh, Ir, Pd, Pt or Au with oxygen or a halogen, the gap in r²SCAN was typically 30 to 50% narrower than HSE06's, which may itself be too wide."], "caution": "Some of these results are doubtful; see the notes after them.", "values": {"host_band_gap_eV": 2.87, "stable_charges": [0, -1, -2], "further_charges_may_be_stable": true, "transition_levels": [{"charges": "0/-1", "above_valence_band_eV": 1.57, "below_conduction_band_eV": 1.31}, {"charges": "-1/-2", "above_valence_band_eV": 2.47, "below_conduction_band_eV": 0.41}]}, "structure": {"cell": {"a": 6.711, "c": 5.625}, "sites": [["La", "4j", 0.1078, 0.2632, 0], ["Pd", "4j", 0.4052, 0.6898, 0], ["O", "2e", 0, 0, 0.25], ["O", "8k", 0.2018, 0.5944, 0.2423]], "relaxed_in": "r²SCAN", "starting_structure": "a measured one from the Crystallography Open Database"}, "ground_state": {"method": "r²SCAN", "program": "our DFT code", "energy_above_hull_meV_per_atom": 0, "magnetic_order": "none"}, "notes_on_the_results": {"notes": ["VASP then ran HSE06 on three of the defect's structures and on the perfect cell, with the atoms held. Those are the states that were stable in r²SCAN or might become so, and the hybrid hasn't tested any other charge. The valence-band top is the perfect cell's highest level, moved by r²SCAN's step from its k-point to the true top, and the gap of 2.9 eV is HSE06's by our DFT code.", "As the Fermi level rises through the gap, the defect's charge goes from 0 to −1, then −2. (0/−1) lies 1.57 eV above the valence-band top and 1.31 eV below the conduction-band bottom. (−1/−2) lies 2.47 eV above the valence-band top and 0.41 eV below the conduction-band bottom. No positive state was found to be stable in the gap.", "Counting from the valence-band top, the study from r²SCAN's energies, in the same gap, has (0/−1) at 1.83 eV; (−1/−2) at 2.60 eV.", "At a charge of −2, it has 1 Pd at 2.23 Å, 4 La at 2.25 to 2.60 Å and 3 O at 2.42 to 2.72 Å. At a charge of −1, with one unpaired electron and 77% of the atoms' spin on one Pd and one O, it has 1 Pd at 2.06 Å, 4 La at 2.41 to 2.66 Å and 2 O at 2.45 Å. At a charge of 0, it has 1 Pd at 1.91 Å and 4 La at 2.60 to 2.71 Å.", "At a charge of 0, HSE06 leaves a force of 1.3 eV/Å, net of any in the perfect cell, on an atom, so that state might gain up to some tenths of an eV by relaxing.", "No run was made at a positive charge, since the search stops where PBEsol shows no level of the defect's own for more holes, so such a state isn't ruled out. Not every starting structure settled in the search for a distortion that traps a hole at a charge of −2, so a lower state at a charge of −1 may have been missed."]}, "run_times": {"this_property": ["Our DFT code, r²SCAN single point (18 atoms, 36 k-points): 9 s on 4 vCPUs (AMD EPYC).", "Our DFT code, HSE06 single point with band energies (18 atoms, 54 k-points, bands at 2 k-points): 1.9 min on 16 vCPUs (AMD EPYC).", "Our DFT code, r²SCAN single point with band energies (18 atoms, 90 k-points, bands at 4 k-points): 11 s on 4 vCPUs (AMD EPYC).", "Our DFT code, r²SCAN DFPT Γ-point phonons, permittivity and Born charges with their ground state (18 atoms, 54 k-points, further k-points of its own for the field's response): 55 s on 16 vCPUs (AMD EPYC).", "pydefect, finite-size charge corrections, 9 runs: 1 to 4 s each on 4 vCPUs, summing to 19 s.", "Its runs, timed or not, include those on the perfect crystal, and the semilocal search for the defect's structures."]}}